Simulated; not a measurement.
{"formula": "C9H7FO2S", "space_group": "P-1", "property": "band gap under pressure", "method": {"name": "r²SCAN+rVV10, from cells of slightly less and more volume with the shape and atoms relaxed, at 0 K", "program": "dft", "known_error": "In our tests of r²SCAN on nine mostly stiff crystals without moments, the gap's dE/d ln V was on average 1.0 eV from the measured one and its dE/dP 7 meV per GPa, though a soft crystal's error per GPa can be many times that."}, "notes": ["Its molecules, chains or layers are only weakly bound to one another, so the modulus, and any slope per GPa, is rough.", "The remaining notes are on the crystal's structure and ground state.", "In a crystal of molecules, the gap in r²SCAN+rVV10 was typically 35 to 45% narrower than by G₀W₀ in our tests."], "structure": {"cell": {"a": 7.115, "b": 7.747, "c": 8.446, "alpha": 109.07, "beta": 100.65, "gamma": 104.23}, "sites": [["C", "2i", 0.0093, 0.2569, 0.4146], ["C", "2i", 0.0851, 0.7932, 0.4945], ["C", "2i", 0.1277, 0.307, 0.3051], ["C", "2i", 0.2779, 0.569, 0.8902], ["C", "2i", 0.3424, 0.1414, 0.9559], ["C", "2i", 0.3606, 0.6624, 0.0697], ["C", "2i", 0.3879, 0.6236, 0.7851], ["C", "2i", 0.4241, 0.2313, 0.1372], ["C", "2i", 0.4517, 0.195, 0.85], ["H", "2i", 0.0347, 0.2784, 0.1747], ["H", "2i", 0.1692, 0.8366, 0.4136], ["H", "2i", 0.132, 0.4555, 0.8349], ["H", "2i", 0.2273, 0.4576, 0.3635], ["H", "2i", 0.195, 0.031, 0.898], ["H", "2i", 0.3274, 0.5551, 0.6444], ["H", "2i", 0.3944, 0.1291, 0.7086], ["O", "2i", 0.1572, 0.9598, 0.1755], ["O", "2i", 0.4303, 0.2089, 0.4402], ["S", "2i", 0.2896, 0.1579, 0.272], ["F", "2i", 0.2523, 0.6103, 0.171]], "relaxed_in": "r²SCAN+rVV10", "starting_structure": "a measured one from the Crystallography Open Database"}, "values": {"gap_slope_with_pressure_meV_per_GPa": -169, "gap_slope_with_log_volume_eV": 2.1, "least_direct_gap_slope_with_log_volume_eV": 1.23, "hydrostatic_bulk_modulus_GPa": 12.4}, "ground_state": {"method": "r²SCAN+rVV10", "program": "dft", "energy_above_hull_meV_per_atom": 367, "band_gap_eV": 4.27, "magnetic_order": "none"}, "notes_on_the_results": {"notes": ["With 2% less and more volume (steps of 0.02 in ln V), and the shape and atoms relaxed, the pressure changes by +0.27 and −0.23 GPa, which is a bulk modulus of 12.4 GPa. Each 1% of volume changes a by 0.40%, b by 0.41% and c by 0.22%, and the angles too.", "The r²SCAN+rVV10 gap changes by −43 meV when squeezed and by +41 meV when stretched, so dE/d ln V is 2.10 eV and dE/dP is −168.7 meV per GPa.", "The least direct gap changes by −24 meV when squeezed and by +25 meV when stretched, so its dE/d ln V is 1.23 eV and its dE/dP is −98.7 meV per GPa.", "The remaining notes are on the crystal's structure and ground state.", "Its volume ends 8% smaller than in the measured structure from which it began. The calculation leaves out thermal and zero-point expansion."]}, "run_times": {"this_property": ["r²SCAN+rVV10 relaxation in a fixed cell, 11 runs (40 atoms, 120 k-points): from 22 s (1 step) to 3.3 min (11 steps) on 16 vCPUs (Intel Xeon), summing to 20 min.", "r²SCAN+rVV10 single point with band energies, 3 runs (40 atoms, 36 k-points, bands at 54 k-points): 15 to 28 s each on 16 vCPUs (Intel Xeon), summing to 66 s.", "Together these used 5.6 vCPU-hours."]}}